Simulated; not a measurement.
{"formula": "C12H11BrN2O", "space_group": "P-1", "property": "relaxed structure and formation energy", "method": {"name": "r²SCAN+rVV10", "program": "dft", "known_error": "On molecular and organic crystals with hydrogen in our tests, none with a Hubbard U, it put 14 formation energies 0.1 eV per atom below their measured enthalpies, and made volumes 5% too small, on average. Its competing phases and elements may have used any of our builds. Put on one zero, their energies agreed within 0.13 meV per atom in nine of ten, but about one magnetic run in fifty ended in another state."}, "notes": ["The hull is built from a list of measured and predicted phases of these elements, in the same method. Most of those were relaxed by a learned potential and then loosely by DFT, which in a few left the potential's cell as it was.", "The formation energy leaves out zero-point energy, which matters with so much hydrogen.", "The cohesive energy is relative to free atoms, and not to free molecules.", "An organic compound can lie far above the hull and still keep, since its bonds change only over high barriers.", "The groups are judged by their atoms' distances, and leave out bonds to metals.", "A label such as C1 counts that element's sites, in the structure's order.", "The formation energy is relative to graphite, H₂ molecules, O₂ molecules, N₂ molecules and solid Br₂.", "Our list of phases has no other structure of this formula, so none was compared.", "In a crystal of molecules, the gap in r²SCAN+rVV10 was typically 35 to 45% narrower than by G₀W₀ in our tests."], "values": {"formation_energy_eV_per_atom": -0.026, "energy_above_hull_meV_per_atom": 306, "cohesive_energy_eV_per_atom": 4.92, "band_gap_eV": 2.25, "gap_is_direct": false, "least_direct_gap_eV": 2.36, "density_g_per_cm3": 1.7, "volume_Å3_per_atom": 10.11, "magnetic_order": "none", "covalent_groups_of_non_metals_per_formula_unit": {"C12H11BrN2O": 1}, "dimensions_of_bonding": 0, "is_polar": false, "nearest_neighbours_Å": {"C–H": 1.08, "C–N": 1.29, "C–O": 1.36, "C–C": 1.37, "C–Br": 1.9}, "neighbours": {"C1 and C10": "3 H at 1.09 Å and 1 C at 1.48 Å", "C2": "1 N at 1.32 Å and 2 C at 1.42 and 1.48 Å", "C3": "1 N at 1.35 Å, 1 O at 1.36 Å and 1 C at 1.37 Å", "C4 and C11": "3 C at 1.37 to 1.48 Å", "C5, C8, C9 and C12": "1 H at 1.08 to 1.09 Å and 2 C at 1.38 to 1.40 Å (C–C–C 118 to 121°)", "C6": "1 H at 1.09 Å, 1 N at 1.29 Å and 1 C at 1.45 Å (N–C–C 121°)", "C7": "2 C at 1.39 Å (122° apart) and 1 Br at 1.90 Å", "H1, H2, H3, H4, H5, H6, H7, H8, H9, H10 and H11": "1 C at 1.08 to 1.09 Å", "O": "1 C at 1.36 Å and 1 N at 1.41 Å (C–O–N 108°)", "N1": "1 C at 1.32 Å and 1 O at 1.41 Å (C–N–O 106°)", "N2": "2 C at 1.29 and 1.35 Å (121° apart)", "Br": "1 C at 1.90 Å"}, "lowest_mixture_of_other_formulas": [{"formula": "C", "share_of_atoms": 0.426}, {"formula": "NH3·H2O", "space_group": "Pbca", "share_of_atoms": 0.259, "formation_energy_eV_per_atom": -0.675}, {"formula": "NH4Br", "space_group": "P-43m", "share_of_atoms": 0.222, "formation_energy_eV_per_atom": -0.6, "structure_is_from": "the Materials Project"}, {"formula": "CH4", "space_group": "I-43m", "share_of_atoms": 0.093, "formation_energy_eV_per_atom": -0.258, "structure_is_from": "the Materials Project"}], "energy_above_that_mixture_meV_per_atom": 306}, "structure": {"cell": {"a": 7.581, "b": 8.906, "c": 8.584, "alpha": 96.39, "beta": 108.57, "gamma": 89.74}, "sites": [["C", "2i", 0.0248, 0.2493, 0.0168], ["C", "2i", 0.0687, 0.1397, 0.892], ["C", "2i", 0.2072, 0.004, 0.7382], ["C", "2i", 0.2443, 0.1157, 0.8689], ["C", "2i", 0.2858, 0.293, 0.5302], ["C", "2i", 0.272, 0.8329, 0.5439], ["C", "2i", 0.3568, 0.4134, 0.652], ["C", "2i", 0.3347, 0.6324, 0.3507], ["C", "2i", 0.407, 0.2095, 0.4668], ["C", "2i", 0.4271, 0.1896, 0.9654], ["C", "2i", 0.402, 0.7533, 0.4749], ["C", "2i", 0.4546, 0.5478, 0.2864], ["H", "2i", 0.0504, 0.3652, -0.0038], ["H", "2i", 0.1128, 0.232, 0.1414], ["H", "2i", 0.1208, 0.7647, -0.0088], ["H", "2i", 0.1383, 0.2648, 0.485], ["H", "2i", 0.1254, 0.7979, 0.4867], ["H", "2i", 0.1868, 0.6036, 0.3064], ["H", "2i", 0.3546, 0.1143, 0.3725], ["H", "2i", 0.425, 0.3118, 0.9612], ["H", "2i", 0.4667, 0.1692, 0.0953], ["H", "2i", 0.4032, 0.453, 0.192], ["H", "2i", 0.4654, 0.8549, 0.0851], ["O", "2i", 0.0229, 0.9629, 0.6862], ["N", "2i", 0.0635, 0.9495, 0.2141], ["N", "2i", 0.3277, 0.9363, 0.6678], ["Br", "2i", 0.1905, 0.5287, 0.7391]], "relaxed_in": "r²SCAN+rVV10", "before_relaxation": {"source": "a measured one from the Crystallography Open Database", "space_group": "P-1", "cell": {"a": 7.641, "b": 8.871, "c": 9.105, "alpha": 97.02, "beta": 102.96, "gamma": 92.79}, "sites": [["C", "2i", 0.0164, 0.2577, 0.0149], ["C", "2i", 0.0735, 0.1522, 0.8956], ["C", "2i", 0.2251, 0.0206, 0.757], ["C", "2i", 0.2499, 0.1256, 0.882], ["C", "2i", 0.2683, 0.2844, 0.507], ["C", "2i", 0.3012, 0.8571, 0.5702], ["C", "2i", 0.3378, 0.394, 0.6301], ["C", "2i", 0.3644, 0.6635, 0.376], ["C", "2i", 0.386, 0.2008, 0.4413], ["C", "2i", 0.4236, 0.1972, 0.98], ["C", "2i", 0.4294, 0.7738, 0.5013], ["C", "2i", 0.4814, 0.5785, 0.3112], ["H", "2i", 0.0602, 0.3604, 0.0121], ["H", "2i", 0.0652, 0.2292, 0.1134], ["H", "2i", 0.1127, 0.7488, 0.0043], ["H", "2i", 0.1445, 0.2669, 0.4689], ["H", "2i", 0.1793, 0.842, 0.5231], ["H", "2i", 0.241, 0.6467, 0.3354], ["H", "2i", 0.3408, 0.1269, 0.3579], ["H", "2i", 0.4279, 0.3054, 0.9791], ["H", "2i", 0.4334, 0.1757, 0.0822], ["H", "2i", 0.4373, 0.5034, 0.2286], ["H", "2i", 0.4785, 0.8433, 0.0581], ["O", "2i", 0.0461, 0.9842, 0.6967], ["N", "2i", 0.0503, 0.9289, 0.2111], ["N", "2i", 0.3513, 0.9498, 0.6929], ["Br", "2i", 0.1775, 0.5098, 0.7207]]}}, "measured": ["Measured at an unlisted temperature: a = 7.641 Å, b = 8.871 Å, c = 9.105 Å, α = 97.02°, β = 102.96° and γ = 92.79° (Asiri et al., Acta Crystallographica E, 2010; COD 2226770). The relaxed volume is 8.3% smaller. In the measured cell, the relaxed fractional coordinates put the farthest atom 0.57 Å from its measured place."], "notes_on_the_results": {"notes": ["DFT reaches this structure both by itself and after a learned potential has taken the relaxation's first steps. No distortion of lower symmetry was looked for, except any that an order of spins or orbitals brings, so the crystal may be unstable against one.", "Its volume ends 8% smaller than in the measured structure from which it began. The calculation leaves out thermal and zero-point expansion.", "The strongest bonds, judged by their lengths, form separate C₁₂H₁₁ON₂Br groups, and the shortest contact between those is H–H at 2.17 Å. Between atoms other than H it is C–N at 3.06 Å.", "No moments survive from a start with parallel spins.", "The band gap is indirect, from the zone-boundary point k = (0.5, 0, −0.5) to the zone-boundary point k = (0.5, −0.5, 0). The least direct gap lies at a point near k = (−0.5, 0.37, 0.07). Here k is in the reciprocal axes of the conventional cell."]}, "run_times": {"relaxation_and_ground_state": ["The learned potential PET-MAD, first guess at the structure, which DFT may not use (54 atoms): 32 s on 4 vCPUs (AMD EPYC).", "r²SCAN+rVV10 single point, 2 runs (54 atoms, 18 k-points, spin-polarised): 13 to 15 s each on 16 vCPUs (AMD EPYC).", "r²SCAN+rVV10 relaxation, 5 runs (54 atoms): from 10 s (3×3×3 k-mesh, 2 steps) to 38 s (12 k-points, 18 steps) on 16 vCPUs (AMD EPYC), summing to 1.9 min.", "r²SCAN+rVV10 single point with band energies, 3 runs (54 atoms, 3×3×3 k-mesh): from 11 s (bands at 15 k-points) to 21 s (bands at 53 k-points) on 16 vCPUs (AMD EPYC), summing to 51 s.", "Together these used 54 vCPU-minutes."]}}